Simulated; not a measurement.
{"step": "Ir(Me-amd)* + H* → Ir* + HMe-amd*", "abbreviations": {"HMe-amd": "N,N'-dimethylacetamidine, C4H10N2", "Me-amd": "N,N'-dimethylacetamidinate, C4H9N2"}, "face": "Ir(111)", "about": "Part of a network of reactions for the thermal atomic layer deposition of Ir on itself. The slab was cut from the crystal at rev-vdW-DF2's lattice (a = 3.859 Å), and is 11.1 Å thick, with its lowest 67% of atoms held. In rev-vdW-DF2's tests of this slab with Cl, CO and an adatom, a finer k-mesh than the energies' moved an energy of adsorption by up to 0.02 eV (1.0%), a wider cell (where the site was the same) by 0.05 eV (2.3%), and more held layers by 0.06 eV (2.9%), where the percentages are of those energies' mean size.", "method": "Plane-wave PAW DFT in our DFT code. rev-vdW-DF2 made the structures and vibrations, from starts that learned potentials proposed, and r²SCAN+rVV10, optB88-vdW and RPBE are single points on those structures. optB88-vdW is close kin to rev-vdW-DF2, so their agreement shows little, and RPBE has no dispersion, so it binds large fragments too weakly. A star marks what is adsorbed. Each fragment is alone in its cell on a clean face, where a film that grows is crowded and rough. Energies are electronic, with no zero-point energy unless they say so. The slab is Ir96, with its lowest 64 atoms held, in a cell of 1.03 nm² by 30 Å, with a dipole correction. Its k-mesh is 2×2 shifted for structures and 3×3 shifted for energies, which are extrapolated from a Gaussian smearing of 0.2 eV. Each energy had a search for lower electronic states. rev-vdW-DF2's also tested for a magnet, and the other methods have spin only where it found one. Wavenumbers are with the slab held still, so by the reduced mass the stretch of a bond to one of its atoms is too low, by up to about half where that atom is much the lighter. Reactants and products are each at their lowest found, and apart, from runs that aren't among those timed here. Atoms count as bonded within 1.22 times the sum of their covalent radii plus 0.1 Å, and hollows of different stacking aren't told apart.", "search": "The learned potential PET-MAD began 32 scans, and refined the lowest. Another learned potential climbed from 32 copies of the lowest tops. DFT tried 2 of the lowest paths, and a lower one may exist. Moves between sites and conformers are taken to be faster than the step. One calculator jumped between all these structures, which is the likely cause of any warning on its trajectory's energy.", "known_errors": ["Against 15 barriers of small molecules on Ru, Rh, Ir and NiAl, derived from measurements (three are those of functionals that match molecular beams, one of them RPBE), the mean absolute error was 0.41 eV (46% of the mean size) in rev-vdW-DF2, 0.50 (55%) in r²SCAN+rVV10, 0.35 (39%) in optB88-vdW and 0.16 (18%) in RPBE. On average rev-vdW-DF2 put the 7 from the gas 0.56 eV (77%) too low, the 5 splittings on the surface 0.29 eV (31%) too low and the 3 recombinations 0.28 eV (22%) too high. In rev-vdW-DF2, 29 differences between them of over 0.2 eV (0.87 on average) were 58% off, and 86% had the right sign. So rev-vdW-DF2 missed our pass mark (0.2 eV and 25%, with differences under 50% off and 85% right in sign). RPBE met it. Trends between faces are barely tested. No measured case had a halogen, a precursor or a large ligand, or was on Mo or a silicide.", "In all 26 whole reactions that were checked against tabulated enthalpies (of metal halides, carbonyls and RuO₄), all four methods put the way from the gaseous precursor to the film too far uphill, by a mean 1.6 to 1.9 eV a molecule (47% to 57% of the mean size). Their spread doesn't show this error, and how it's shared among the steps is unknown.", "A random 162 steps were searched again on PET-MAD alone, about three times as hard and from another seed. In rev-vdW-DF2 its top was over 0.1 eV lower (about 14% of a typical barrier) in 24, and that much higher in 11. Only 10 of the lower ones were converged saddles that lead to the products, and those were at most 0.5 eV lower.", "As a test of the program alone, VASP made r²SCAN+rVV10 single points on the same structures for 1099 steps of smaller fragments without spin. Its barriers differed from our DFT code's by a mean 0.004 eV (0.6% of their mean size), and by at most 0.03."], "outcome": "The top is a saddle that was converged on DFT's forces, with a negative curvature along its mode. DFT relaxations from its two sides gave the structures before and after it. Those could stop at 0.05 eV/Å, so either may be a shelf and no true minimum. It's the highest point of a path of several stages, not all of which DFT followed.", "top_above_the_reactants_eV": {"rev-vdW-DF2": 1.22, "r²SCAN+rVV10": 1.28, "optB88-vdW": 1.18, "RPBE": 1.9, "range": "0.72 eV, 52% of their mean size (0.10 eV without RPBE)"}, "reaction_energy_eV": {"rev-vdW-DF2": 0.4, "r²SCAN+rVV10": 0.39, "optB88-vdW": 0.48, "RPBE": 1.26, "range": "0.87 eV, 138% of their mean size (0.09 eV without RPBE)", "signs": "agree"}, "rates": {"about": "By transition-state theory, at kT/h over the highest in free energy of the top and the two sides, with no tunnelling, diffusion or count of equivalent paths. Where two fragments meet, a constant is per site, and is to be multiplied by both coverages. The adsorbate's atoms vibrate harmonically on a rigid slab, with imaginary modes and those under 50 cm⁻¹ raised to that, which understates the entropy of what is loosely bound.", "°C": [200, 300, 400], "forward": {"rev-vdW-DF2_zero_point_change_to_the_top_eV": 0.13, "rev-vdW-DF2_prefactor_over_the_top_at_300_°C_per_s": "2.5e+11", "log10_rate_constant_per_s": {"rev-vdW-DF2": [-2.9, -0.5, 1.2], "r²SCAN+rVV10": [-3.5, -1.0, 0.8], "optB88-vdW": [-2.5, -0.1, 1.6], "RPBE": [-10.1, -6.4, -3.8], "range": [7.6, 6.3, 5.4], "range_without_RPBE": [1.0, 0.9, 0.8]}}, "backward": {"rev-vdW-DF2_zero_point_change_to_the_top_eV": -0.04, "rev-vdW-DF2_prefactor_over_the_top_at_300_°C_per_s": "1.1e+14", "log10_rate_constant_per_s": {"rev-vdW-DF2": [5.7, 7.2, 8.3], "r²SCAN+rVV10": [4.9, 6.6, 7.7], "optB88-vdW": [6.9, 8.2, 9.2], "RPBE": [7.6, 8.8, 9.7], "range": [2.7, 2.2, 2.0], "range_without_RPBE": [2.0, 1.6, 1.5]}}}, "in_rev-vdW-DF2": {"apart": {"Ir(Me-amd)*": "Ir to 3 Ir", "H*": "H to 1 Ir", "Ir*": "Ir to 3 Ir", "HMe-amd*": "N to 2 Ir; C to 1 Ir; N to 1 Ir"}, "along_the_path": {"before": {"eV_against_the_top_on_the_structures_mesh": -0.72, "parting_Ir1–N12_Å": 2.04, "forming_N6–H17_Å": 1.03, "bonded": "Ir to 3 Ir; N to 1 Ir"}, "top": {"eV_against_the_top_on_the_structures_mesh": 0.0, "parting_Ir1–N12_Å": 2.67, "forming_N6–H17_Å": 1.04, "bonded": "Ir to 3 Ir; N to 1 Ir (×2)"}, "after": {"eV_against_the_top_on_the_structures_mesh": -0.27, "parting_Ir1–N12_Å": 3.54, "forming_N6–H17_Å": 1.05, "bonded": "Ir to 3 Ir; N to 1 Ir (×2)"}}, "at_the_top": {"bonds_to_the_slab_Å": {"Ir1–Ir(s)": [2.44, 2.45, 2.58], "N6–Ir(s)": [2.3], "N12–Ir(s)": [2.35]}, "own_bonds_Å": {"C2–N6": 1.48, "N6–C7": 1.41, "C7–C8": 1.49, "C7–N12": 1.32, "N12–C13": 1.47}, "bader_charge_e": 0.1, "bader_charges_e": {"Ir1": -0.09, "C2": 0.3, "N6": -1.01, "C7": 0.91, "C8": 0.01, "N12": -1.06, "C13": 0.31}, "work_function_eV": {"clean": 5.75, "with_it": 3.79}, "d_band_centre_of_the_bonded_atoms_when_clean_eV": -2.13, "largest_move_of_a_slab_atom_Å": 0.15, "wavenumbers_cm-1": "132i 63 74 75 93 106 132 135 161 187 216 250 261 293 308 386 478 493 530 745 864 964 986 1009 1050 1071 1102 1112 1144 1278 1345 1352 1380 1396 1401 1409 1423 1434 1435 1452 1490 2890 2919 2930 2958 3005 3009 3015 3036 3052 3068", "structure_Å": "Ir1 0.00 0.00 1.93; C2 -4.31 1.70 3.11; H3 -4.06 1.61 4.18; H4 -4.08 2.72 2.76; H5 -5.37 1.52 2.94; N6 -3.48 0.77 2.31; C7 -3.40 -0.57 2.73; C8 -4.53 -1.12 3.54; H9 -5.47 -0.63 3.28; H10 -4.34 -0.97 4.62; H11 -4.63 -2.20 3.36; N12 -2.32 -1.24 2.39; C13 -2.11 -2.54 3.06; H14 -1.14 -2.94 2.72; H15 -2.88 -3.27 2.79; H16 -2.09 -2.40 4.15; H17 -2.52 1.13 2.18; Ir(s) 1.62 0.90 0.14; Ir(s) 0.29 -1.57 0.07; Ir(s) -1.15 0.99 0.02; Ir(s) -3.88 0.89 0.05; Ir(s) -2.48 -1.49 0.06"}}, "run_times": ["a search for a fragment's poses with the learned potential PET-MAD (112 atoms): 1,028 s on 16 vCPUs (AMD EPYC).", "a search for a step's saddles with the learned potential PET-MAD (113 atoms): 2,975 s on 16 vCPUs (AMD EPYC).", "rev-vdW-DF2 search for a saddle and its ends in our DFT code, with the learned potential PET-MAD choosing the steps (113 atoms): 1,730 s on 16 vCPUs (AMD EPYC).", "rev-vdW-DF2 relaxation of a slab in our DFT code (96 atoms): 58 s on 16 vCPUs (AMD EPYC).", "rev-vdW-DF2 single point on a slab in our DFT code, with a search for lower electronic states, 3 runs (96 to 113 atoms): 37 to 1,278 s each on 16 vCPUs (AMD EPYC, Intel Xeon).", "r²SCAN+rVV10 single point on a slab in our DFT code, with a search for lower electronic states, 2 runs (96 to 113 atoms): 276 to 915 s each on 16 vCPUs (AMD EPYC, Intel Xeon).", "optB88-vdW single point on a slab in our DFT code, with a search for lower electronic states, 2 runs (96 to 113 atoms): 70 to 81 s each on 16 vCPUs (AMD EPYC).", "RPBE single point on a slab in our DFT code, with a search for lower electronic states, 2 runs (96 to 113 atoms): 52 to 164 s each on 16 vCPUs (AMD EPYC, Intel Xeon).", "searches for saddles and their ends with a learned potential, and not DFT (113 atoms): 28 s on one shared H100.", "rev-vdW-DF2 force constants of an adsorbate by finite differences in our DFT code, 3 runs (113 atoms): 829 to 2,499 s each on 16 vCPUs (AMD EPYC, Intel Xeon)."]}